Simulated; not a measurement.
{"material": "amorphous SiO₂/largely crystalline HfO₂ with an oxide layer of 75% Na and 25% Li", "family": "dipole layers between amorphous silica and largely crystalline hafnia", "design": {"dopant": "Li", "codopant": "Na", "share": 75}, "added_cations_1e14_per_cm2": {"Li": 1.81, "Na": 5.44}, "method": "Learned potentials made this structure. NEP89 quenched the two films, and PET-MAD relaxed them, and then, with every mass set to 25 u, melted the middle of the stack at 5000 K, held it at 3200 K for 4.5 ps, cooled it to 1400 K in 9 ps and then to 100 K, and relaxed it. r²SCAN at 500 eV (PAW, Γ point, dipole correction) then relaxed it for up to 12 steps, towards 0.12 eV/Å. Atoms tagged 0 stayed where the potentials put them, and those tagged 2 moved as one body. The undoped stacks' and crystalline oxides' values were calculated beforehand in the DFT code, with the same PAW files. A threshold shift is the vacuum step of a blank, which is the same stack with a layer of HfO₂, less this stack's.", "check_against_measurements": "This method missed its check: for six elements, differences between mean shifts were 0.32 V off, where 0.25 was allowed and predicting no change gives 0.44. That supports a large change's direction, and not its size. The other quantities are unchecked. No measured shift was compared for Li. No measured shift was compared for Na.", "limits": "There is no silicon channel, gate metal or fixed charge, and the layer was put at the interface by hand. The potentials have no explicit long-range electrostatics. PET-MAD's energies favour large dipoles more than r²SCAN's do, so it probably exaggerates differences between layers. The slab's free faces can set its gap. The melt's height is fixed by an assumed volume for each oxide, which the added thickness mostly repeats.", "note": "This is one small glass. Its step scatters from glass to glass by 0.6 to 1.2 V, depending on the layer, so only the mean of many is a prediction. A state's shares are as the DFT code divides it among the atoms, and another division would give other shares.", "zero_of_the_shifts": "The blank only adds HfO₂ to HfO₂, which should shift nothing, yet its vacuum step lies 0.26 ± 0.05 V from that of the stack with no layer, for an unknown cause. So the zero of these shifts is unsure by about that much, and those from the blank were mostly more negative than the measured ones.", "threshold_shift_of_all_cells_V": {"mean": -1.454, "standard_error": 0.088, "cells": 125, "mean_from_the_stack_with_no_layer": -1.189}, "r2SCAN": {"vacuum_step_hafnia_less_silica_eV": 1.216, "slab_gap_eV": 2.909, "highest_filled_state_shares": {"Si": 0.0, "O": 0.94, "Hf": 0.04, "Li": 0.0, "Na": 0.02}, "lowest_empty_state_shares": {"Si": 0.24, "O": 0.7, "Hf": 0.01, "Li": 0.02, "Na": 0.04}, "threshold_shift_V": -2.589, "largest_force_left_eV_per_angstrom": 0.203, "dopants": {"Li": {"effective_coordination_number": 2.51, "oxygen_bond_angstrom": 1.901, "share_of_its_oxygens_on_Si": 0.5, "share_of_its_oxygens_on_Hf": 0.5}, "Na": {"effective_coordination_number": 4.29, "oxygen_bond_angstrom": 2.346, "share_of_its_oxygens_on_Si": 0.38, "share_of_its_oxygens_on_Hf": 0.71}}, "Si_O_Si_bridges": 46, "oxygens_on_one_Si": 4, "O_O_bonds": 0}, "structure_from_the_learned_potentials": {"cell_angstrom": [10.5, 10.5, 28.0], "elements": "Si Si Si O Si O Si O O O O Si Si Si Si O O Si O Si Si O O Si O Si O O Si O O Si O Si O Si Si O Si Si Si O O O O O O O O Si O O O O Si O O O O O O O O O O O O O O O O O O Hf Hf O O O O O O O O O Hf O O O O O O O O Hf O O O Hf O Hf O O Hf O Hf Hf Hf O O O Hf O O Hf Hf O O Hf O O Hf Hf O O O Hf Hf O O Hf Hf O Hf O O O O Hf Hf O O Hf O O O Li Na Na O Na Li Na Na Na O O", "tags": "101111000111011101011101101001101000010001110000010101001001000001010111211112112111222122212111221211221122222222112222112121111211212112121221111111111111", "positions_angstrom": [[2.821, 6.504, 11.561], [4.583, 10.281, 6.257], [5.596, 5.845, 11.211], [8.738, 2.315, 12.252], [9.077, 9.167, 13.216], [8.279, 3.875, 10.224], [7.96, 3.932, 8.642], [3.571, 0.845, 5.499], [2.392, 4.998, 7.761], [0.976, 4.291, 13.915], [5.733, 6.675, 9.827], [8.404, 6.415, 11.896], [2.43, 1.911, 6.016], [2.91, 1.254, 11.627], [5.35, 2.639, 10.607], [2.844, 0.865, 9.99], [4.439, 0.126, 7.86], [1.391, 3.869, 12.442], [9.932, 1.533, 7.515], [9.157, 3.738, 11.572], [8.074, 1.149, 11.369], [4.361, 6.457, 12.052], [4.771, 2.489, 9.037], [1.772, 9.148, 13.092], [5.538, 4.22, 10.957], [3.667, 1.329, 8.661], [2.92, 6.826, 9.947], [2.744, 3.464, 5.588], [8.448, 7.494, 6.814], [9.03, 7.661, 12.643], [2.556, 10.272, 12.187], [3.612, 7.319, 6.544], [2.3, 5.012, 11.735], [7.721, 10.218, 6.075], [0.664, 5.128, 5.895], [2.115, 6.365, 8.592], [6.062, 6.389, 8.282], [6.639, 1.65, 10.846], [2.249, 4.91, 6.136], [8.604, 1.15, 8.369], [9.87, 1.815, 5.911], [1.949, 2.331, 12.3], [0.191, 8.519, 10.231], [8.82, 6.564, 10.338], [9.361, 3.34, 5.574], [0.924, 1.578, 5.446], [7.606, 2.42, 8.184], [9.434, 7.773, 8.092], [8.337, 8.736, 5.773], [10.04, 7.282, 9.499], [4.711, 6.505, 7.422], [3.599, 10.29, 17.354], [7.852, 10.403, 7.688], [8.339, 10.208, 12.115], [9.651, 4.77, 6.317], [9.295, 4.494, 7.89], [0.621, 6.148, 9.128], [6.132, 10.405, 5.73], [3.072, 6.178, 5.488], [8.876, 4.999, 12.556], [4.128, 8.732, 5.958], [7.008, 7.414, 7.507], [8.808, 6.131, 5.983], [6.715, 4.896, 8.272], [2.352, 7.602, 7.553], [4.029, 1.358, 14.46], [8.712, 0.802, 5.332], [0.173, 9.53, 13.205], [2.51, 1.845, 7.643], [8.914, 0.862, 9.947], [6.82, 6.331, 12.122], [0.212, 3.749, 11.303], [8.679, 1.656, 22.595], [1.091, 6.537, 18.259], [5.596, 0.009, 18.39], [6.718, 2.888, 14.855], [4.358, 1.962, 11.685], [8.648, 3.407, 20.64], [5.785, 7.227, 16.753], [10.226, 8.712, 18.996], [0.994, 8.642, 22.668], [9.956, 1.635, 19.033], [2.09, 1.781, 18.689], [1.828, 4.596, 18.286], [4.803, 5.144, 21.125], [8.682, 8.648, 22.604], [8.646, 10.395, 20.648], [0.609, 10.35, 17.199], [5.923, 3.398, 20.828], [3.433, 1.649, 22.607], [8.652, 6.906, 20.639], [4.708, 1.616, 19.112], [0.678, 6.901, 20.839], [3.542, 3.183, 18.413], [8.508, 3.608, 17.358], [5.928, 0.067, 16.337], [3.434, 8.639, 22.595], [7.392, 6.897, 22.221], [3.049, 3.097, 16.465], [10.059, 5.152, 21.126], [4.67, 5.117, 18.946], [3.059, 6.23, 16.725], [7.387, 3.402, 22.221], [3.4, 6.878, 20.647], [4.287, 6.944, 18.128], [1.957, 10.265, 18.595], [10.059, 8.647, 21.138], [3.393, 10.401, 20.65], [3.394, 3.389, 20.641], [3.432, 5.135, 22.601], [10.059, 1.65, 21.133], [0.992, 1.65, 22.663], [0.989, 5.15, 22.659], [7.39, 10.399, 22.229], [10.414, 3.447, 18.242], [0.455, 6.286, 16.432], [0.671, 3.4, 20.842], [2.144, 10.396, 22.238], [6.243, 8.645, 22.652], [0.672, 10.397, 20.855], [1.966, 4.669, 15.818], [4.726, 3.073, 15.206], [6.238, 5.148, 22.65], [8.895, 0.871, 16.366], [8.679, 5.156, 22.592], [7.403, 2.161, 16.609], [3.977, 10.168, 15.368], [8.402, 9.069, 14.642], [3.687, 4.621, 14.546], [2.142, 6.892, 22.232], [9.146, 10.403, 18.204], [2.323, 9.173, 14.588], [4.802, 1.649, 21.13], [5.199, 8.834, 14.59], [6.24, 1.655, 22.654], [0.444, 3.307, 16.356], [5.078, 8.668, 19.033], [4.81, 8.643, 21.128], [6.785, 8.772, 15.885], [5.918, 10.399, 20.844], [2.416, 8.09, 18.449], [2.143, 3.396, 22.229], [5.924, 6.894, 20.83], [10.013, 5.334, 18.998], [7.74, 9.006, 17.62], [9.437, 9.666, 10.493], [6.92, 3.86, 18.938], [8.21, 7.007, 18.526], [5.452, 2.99, 17.133], [9.336, 4.406, 15.098], [0.213, 1.388, 16.126], [4.412, 6.712, 14.732], [2.25, 9.156, 9.771], [0.36, 8.559, 15.831], [7.296, 1.056, 18.429], [2.061, 7.703, 12.351]]}, "structure_after_r2SCAN": {"cell_angstrom": [10.5, 10.5, 28.0], "elements": "Si Si Si O Si O Si O O O O Si Si Si Si O O Si O Si Si O O Si O Si O O Si O O Si O Si O Si Si O Si Si Si O O O O O O O O Si O O O O Si O O O O O O O O O O O O O O O O O O Hf Hf O O O O O O O O O Hf O O O O O O O O Hf O O O Hf O Hf O O Hf O Hf Hf Hf O O O Hf O O Hf Hf O O Hf O O Hf Hf O O O Hf Hf O O Hf Hf O Hf O O O O Hf Hf O O Hf O O O Li Na Na O Na Li Na Na Na O O", "tags": "101111000111011101011101101001101000010001110000010101001001000001010111211112112111222122212111221211221122222222112222112121111211212112121221111111111111", "positions_angstrom": [[2.846, 6.394, 11.497], [4.583, 10.281, 6.257], [5.631, 5.827, 11.198], [8.769, 2.267, 12.192], [9.082, 9.116, 13.159], [8.273, 3.886, 10.213], [7.96, 3.932, 8.642], [3.571, 0.845, 5.499], [2.392, 4.998, 7.761], [0.974, 4.34, 13.736], [5.755, 6.686, 9.822], [8.451, 6.382, 11.863], [2.43, 1.911, 6.016], [2.969, 1.188, 11.67], [5.372, 2.631, 10.593], [2.887, 0.846, 9.991], [4.439, 0.126, 7.86], [1.422, 3.804, 12.321], [9.932, 1.533, 7.515], [9.183, 3.694, 11.537], [8.062, 1.092, 11.349], [4.373, 6.414, 12.02], [4.771, 2.489, 9.037], [1.752, 9.034, 12.944], [5.583, 4.212, 10.915], [3.667, 1.329, 8.661], [2.995, 6.777, 9.897], [2.744, 3.464, 5.588], [8.448, 7.494, 6.814], [9.115, 7.605, 12.606], [2.57, 10.137, 12.037], [3.612, 7.319, 6.544], [2.368, 4.878, 11.54], [7.721, 10.218, 6.075], [0.664, 5.128, 5.895], [2.115, 6.365, 8.592], [6.062, 6.389, 8.282], [6.643, 1.611, 10.792], [2.249, 4.91, 6.136], [8.604, 1.15, 8.369], [9.87, 1.815, 5.911], [1.897, 2.225, 12.235], [0.234, 8.668, 10.156], [8.852, 6.605, 10.315], [9.361, 3.34, 5.574], [0.924, 1.578, 5.446], [7.606, 2.42, 8.184], [9.434, 7.773, 8.092], [8.337, 8.736, 5.773], [10.051, 7.399, 9.52], [4.711, 6.505, 7.422], [3.552, 10.144, 17.005], [7.852, 10.403, 7.688], [8.295, 10.188, 12.145], [9.651, 4.77, 6.317], [9.295, 4.494, 7.89], [0.634, 6.238, 9.164], [6.132, 10.405, 5.73], [3.072, 6.178, 5.488], [8.919, 4.963, 12.506], [4.128, 8.732, 5.958], [7.008, 7.414, 7.507], [8.808, 6.131, 5.983], [6.715, 4.896, 8.272], [2.352, 7.602, 7.553], [3.917, 1.147, 14.085], [8.712, 0.802, 5.332], [0.176, 9.545, 12.954], [2.51, 1.845, 7.643], [8.953, 0.847, 9.941], [6.863, 6.307, 12.098], [0.225, 3.689, 11.187], [8.537, 1.454, 22.304], [0.598, 6.619, 18.147], [5.634, -0.173, 18.121], [6.658, 2.648, 14.517], [4.368, 1.984, 11.662], [8.506, 3.205, 20.349], [5.818, 7.116, 16.581], [9.929, 8.261, 18.616], [0.852, 8.44, 22.377], [9.864, 1.48, 18.772], [1.934, 1.812, 18.348], [1.87, 4.558, 17.913], [4.661, 4.942, 20.833], [8.54, 8.446, 22.313], [8.504, 10.194, 20.357], [0.568, 10.18, 17.179], [5.781, 3.196, 20.537], [3.291, 1.447, 22.315], [8.51, 6.704, 20.348], [4.534, 1.374, 18.788], [0.536, 6.699, 20.548], [3.604, 3.133, 18.111], [8.567, 3.43, 17.018], [5.874, -0.054, 16.046], [3.292, 8.438, 22.304], [7.25, 6.696, 21.93], [3.075, 2.986, 16.189], [9.917, 4.95, 20.835], [4.575, 4.967, 18.653], [3.228, 6.17, 16.166], [7.245, 3.2, 21.93], [3.258, 6.676, 20.355], [4.035, 6.792, 17.839], [2.111, 10.342, 18.356], [9.917, 8.445, 20.846], [3.251, 10.199, 20.359], [3.252, 3.187, 20.35], [3.29, 4.933, 22.31], [9.917, 1.448, 20.842], [0.85, 1.448, 22.372], [0.847, 4.948, 22.367], [7.248, 10.198, 21.938], [10.595, 3.237, 17.986], [0.42, 6.171, 16.224], [0.529, 3.198, 20.551], [2.002, 10.194, 21.947], [6.101, 8.443, 22.361], [0.53, 10.195, 20.564], [1.994, 4.62, 15.64], [4.684, 2.867, 14.903], [6.096, 4.947, 22.359], [8.857, 0.663, 16.147], [8.537, 4.954, 22.3], [7.399, 2.062, 16.312], [4.033, 9.998, 15.066], [8.494, 8.93, 14.61], [3.733, 4.389, 14.171], [2.0, 6.69, 21.94], [9.056, 10.296, 17.97], [2.29, 9.053, 14.429], [4.66, 1.447, 20.839], [5.275, 8.657, 14.316], [6.098, 1.453, 22.362], [0.497, 3.132, 16.085], [4.888, 8.502, 18.742], [4.668, 8.442, 20.837], [6.766, 8.632, 15.701], [5.776, 10.197, 20.553], [2.235, 7.848, 18.111], [2.001, 3.194, 21.938], [5.782, 6.692, 20.539], [9.939, 5.034, 18.755], [7.414, 9.055, 17.569], [10.302, 10.188, 10.873], [7.014, 3.562, 18.698], [7.344, 6.994, 18.493], [5.473, 2.889, 16.858], [9.415, 4.547, 15.135], [0.171, 1.21, 15.922], [4.681, 6.417, 14.501], [2.418, 9.085, 9.77], [0.682, 8.399, 15.815], [7.229, 1.043, 18.178], [1.996, 7.57, 12.231]]}, "run_times": ["melt and quench of 2 cells with the learned potential PET-MAD, 64 runs (156 atoms): 2,071 to 7,393 s each on 4 vCPUs (AMD EPYC, Intel Xeon).", "r²SCAN relaxation, 126 runs (156 atoms): 105 to 1,042 s each on 16 vCPUs (AMD EPYC, Intel Xeon).", "HSE06 single point, 4 runs (156 atoms): 309 to 415 s each on 16 vCPUs (AMD EPYC)."]}